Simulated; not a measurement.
{"formula": "Rb3EuV2O8", "space_group": "P-3m1", "property": "Bader charges", "method": {"name": "r²SCAN, with Bader's analysis of the density", "program": "our DFT code", "known_error": "In our tests on over 100 crystals, our DFT code's and VASP's mean charges of an element differed by 0.01 e in the median, and by about 0.3 e at most, in perchlorates, where our DFT code's match a calculation with all the electrons."}, "notes": ["Sites are numbered by element in the order of the structure's list, and are given only where an element's atoms differ by 0.05 e or more.", "A Bader charge is not an oxidation state: in a salt it's usually smaller, and in an alloy it also counts how the atoms share the space.", "Our own script averages the atoms' charges, and gives any maximum of the density on a bond between two like atoms of a non-metal or metalloid to those atoms.", "The remaining notes are on the crystal's structure and ground state.", "r²SCAN puts Eu's filled 4f levels too high, which narrows the gap of a compound of divalent Eu or closes it, and its volume can be 5% too small. It also binds trivalent Eu too weakly, by about 0.6 eV for each Eu atom beyond its usual error, in our test against measurement.", "Beside the open 4f shell of trivalent Ce, Eu or Yb, the gap in r²SCAN usually opens at the 4f levels, and was 4 to 8 times too narrow in our tests on five oxides.", "r²SCAN can choose the wrong magnetic order, or give one to a crystal that really has none."], "caution": "The crystal's structure or ground state is in some doubt; see the notes after the results.", "structure": {"cell": {"a": 6.066, "c": 7.85}, "sites": [["Rb", "1a", 0, 0, 0], ["Rb", "2d", "1/3", "2/3", 0.3043], ["Eu", "1b", 0, 0, 0.5], ["V", "2d", "1/3", "2/3", 0.7479], ["O", "2d", "1/3", "2/3", 0.9579], ["O", "6i", 0.1779, 0.8221, 0.6726]], "relaxed_in": "r²SCAN", "starting_structure": "a calculated one, made by putting other elements into a structure from the Materials Project or the Crystallography Open Database and relaxing it with the learned potential PET-OMat"}, "values": {"mean_charges_e": {"Rb": 0.87, "Eu": 2.15, "V": 2.23, "O": -1.15}, "charges_of_unlike_sites_e": {"O1": -1.03, "O2": -1.2}, "mean_basin_volumes_Å3": {"Rb": 25.7, "Eu": 15.2, "V": 7.5, "O": 17.8}}, "ground_state": {"method": "r²SCAN", "program": "our DFT code", "energy_above_hull_meV_per_atom": 0, "magnetic_order": "ferromagnetic", "kind_of_order_is_decided_in_this_method": false}, "notes_on_the_results": {"notes": ["The remaining notes are on the crystal's structure and ground state.", "Its Eu has a moment of about 6 μB, which marks it as trivalent, or nearly so. The real trivalent ion has no moment in its ground state, since its orbital moment, which is left out here, cancels its spin. r²SCAN also puts its one empty majority-spin 4f level at or just above the Fermi level, which closes any real gap or makes it far too narrow.", "The magnetic order is undecided, since the lowest states are too close to rank with confidence."]}, "run_times": {"this_property": ["Our DFT code, r²SCAN single point with Bader charges (14 atoms, 144 k-points, spin-polarised): 36 s on 16 vCPUs (Intel Xeon)."]}}